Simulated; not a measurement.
{"formula": "Y12Ni6Pt", "space_group": "Im-3", "property": "magnetic ground state among collinear orders", "method": {"name": "r²SCAN", "program": "dft", "known_error": "On metals of V to Ni other than oxides and halides in our tests, it told rightly whether a magnet has a net moment or is an antiferromagnet in 82 of 96, made strong magnets' net moments 14% too large on average, and gave moments to 13 of 22 that have no magnetic order. Its competing phases and elements may have used any of our builds. Put on one zero, their energies agreed within 0.13 meV per atom in nine of ten, but about one magnetic run in fifty ended in another state."}, "notes": ["The moments are spins alone, and a site's is that within a sphere whose radius is about 0.4 of its atom's shortest bond.", "The values with spin–orbit coupling rest on a further run, with no atom moved and the spins started along c. All the others leave it out."], "caution": "Some of these results are doubtful; see the notes after them.", "values": {"magnetic_order": "ferromagnetic", "kind_of_order_is_decided_in_this_method": false, "net_moment_μB_per_formula_unit": 3.91, "magnetisation_T": 0.1, "site_moments_μB": {"Y": 0.07, "Ni": 0.09, "Pt": 0.04}, "spin_polarisation_at_fermi_level_percent": -19, "with_spin_orbit": {"net_spin_moment_μB_per_formula_unit": 3.66}, "without_it_on_the_same_k_points": {"net_spin_moment_μB_per_formula_unit": 4.08}, "list_of_orders": [{"order": "parallel spins", "energy_meV_per_magnetic_atom": 0}, {"order": "no moments", "energy_meV_per_magnetic_atom": 2.7}]}, "structure": {"cell": {"a": 9.597}, "sites": [["Y", "24g", 0, 0.1857, 0.2985], ["Ni", "12e", 0.1232, 0, 0.5], ["Pt", "2a", 0, 0, 0]], "relaxed_in": "r²SCAN", "starting_structure": "a calculated one from the Alexandria database"}, "ground_state": {"method": "r²SCAN", "program": "dft", "energy_above_hull_meV_per_atom": 55}, "notes_on_the_results": {"notes": ["By their coarse meshes of k-points, the list's energies can be several meV off.", "The polarisation is averaged over about 0.1 eV, and is negative since it favours the minority spin.", "The magnetic order is undecided, since the lowest states are too close to rank with confidence. One of them has no moments, and the values are for another. DFT often gives a metal weak moments that the real one lacks, so this one's may not be real.", "No state is clearly lower than this one, of those found from nine collinear starts. The list's distances and energies, per Y or Ni atom, are from rougher runs with fewer k-points, on the structure relaxed from parallel spins. With the full k-points, and relaxed only where that promised a gain, the best other state lies 3.2 meV per Y or Ni atom higher. One rougher run, whose opposed spins are slight within the atomic spheres, ended 2.5 meV per Y or Ni atom above parallel spins, and isn't counted among the other states."]}}